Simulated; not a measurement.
{"formula": "UO2", "space_group": "Fm-3m", "property": "the elastic constants, and the bulk, shear and Young's moduli", "method": {"name": "small strains, starting from the crystal as relaxed in AM05", "program": "VASP 6.6.1", "run_in": "AM05", "as_run": ["VASP strained the relaxed crystal, in AM05."], "in_general": "The cell is strained slightly along each independent direction, its atoms are relaxed, and the elastic constants are read from the stresses, in the ground state's own method and magnetic order. The moduli are Hill's means for a dense polycrystal at 0 K. They say how a perfect crystal gives at first, and nothing of when it yields or breaks. Our DFT code, VASP or ABINIT gives the forces and stresses, and our own scripts fit the constants to them. Outside our DFT code they also relax the atoms, and they correct VASP's stress for its cutoff.", "caveats": ["The ground state's runs didn't search the filling of the open d or f shell, so a state of lower energy, perhaps with a gap, may have been missed."]}, "notes": ["VASP strained the relaxed crystal, in AM05."], "structure": {"cell": {"a": 5.351}, "sites": [["U", "4a", 0, 0, 0], ["O", "8c", 0.25, 0.25, 0.25]], "relaxed_in": "AM05", "starting_structure": "a measured one from the Crystallography Open Database"}, "values": {"bulk_modulus_in_GPa": 218, "shear_modulus_in_GPa": 97, "Young's_modulus_in_GPa": 255}, "notes_on_the_results": {"notes": ["Elastic constants in GPa (atoms relaxed under strains of about 2%): C₁₁ = 398, C₁₂ = 129, C₄₄ = 78.4.", "A polycrystal, by Hill's mean: bulk modulus 218 GPa, shear modulus 97.5 GPa, Young's modulus 255 GPa, Poisson's ratio 0.31."]}, "run_times": {"this_calculation": ["The learned potential PET-OMat, finite-difference Hessian to precondition DFT's relaxation, 3 runs (3 atoms): 1 to 11 s each on 4 vCPUs (AMD EPYC), summing to 23 s.", "VASP, AM05 relaxation in a fixed cell for the elastic constants, 3 runs (3 atoms, 20×20×20 k-mesh, spin-polarised): from 52 s (1 step) to 12 min (2 steps) on 16 vCPUs (AMD EPYC), summing to 22 min.", "Together these used 5.8 vCPU-hours."]}}